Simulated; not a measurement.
{"formula": "Y3Mg3AgZn2", "space_group": "P-62m", "property": "plasma frequency and Fermi velocity", "method": {"name": "r²SCAN", "program": "The DFT code and BoltzTraP2 26.3.1", "known_error": "In our tests on 28 metals, its plasma frequencies missed the measured ones by 13% in the median and were mostly too high, most of all in the magnets Fe and FeSn, at 1.7 and 2.6 times the measured."}, "notes": ["BoltzTraP2 interpolated the bands from 528 irreducible k-points. The sums over the Fermi surface are at 300 K, without spin–orbit coupling. The plasma frequency is Drude's, unscreened. All electrons are taken to have one mean free path λ, which isn't calculated. Correlations that make electrons heavier are left out."], "structure": {"cell": {"a": 7.586, "c": 4.143}, "sites": [["Y", "3f", 0.4145, 0, 0], ["Mg", "3g", 0.7525, 0, 0.5], ["Ag", "1a", 0, 0, 0], ["Zn", "2d", "1/3", "2/3", 0.5]], "relaxed_in": "r²SCAN", "starting_structure": "a calculated one from the Open Quantum Materials Database"}, "values": {"plasma_frequency_eV": 3.54, "rms_fermi_velocity_1e5_m_per_s": 3.8, "resistivity_times_mean_free_path_1e-16_ohm_m2": 15.7, "lowest_plasma_frequency_eV": 2.73, "highest_plasma_frequency_eV": 4.77, "resistivity_times_mean_free_path_along_best_axis_1e-16_ohm_m2": 8.91, "resistivity_times_mean_free_path_along_worst_axis_1e-16_ohm_m2": 25.6}, "ground_state": {"method": "r²SCAN", "program": "dft", "energy_above_hull_meV_per_atom": 0, "magnetic_order": "none"}, "notes_on_the_results": {"notes": ["The plasma frequency is 2.73 eV in the ab plane and 4.77 along c, with a root mean square of 3.54. On their own k-mesh, these sums have 0.76 states per eV and atom at the Fermi level.", "The resistivity times λ is 25.6 × 10⁻¹⁶ Ω m² in the ab plane and 8.91 along c, with a harmonic mean of 15.7."]}, "run_times": {"this_property": ["r²SCAN single point with band energies (9 atoms, 270 k-points, bands at 42 k-points): 19 s on 4 vCPUs (AMD EPYC).", "r²SCAN single point with band energies, 6 runs (9 atoms, 270 k-points): from 12 s (bands at 108 k-points) to 25 s (bands at 320 k-points) on 16 vCPUs (AMD EPYC), summing to 1.9 min.", "BoltzTraP2, band interpolation and Boltzmann transport, 4 runs (9 atoms, 6 bands): from 7 s (42 irreducible k-points) to 9 s (528 irreducible k-points) on 4 vCPUs (Intel Xeon), summing to 31 s.", "Together these used 34 vCPU-minutes."]}}